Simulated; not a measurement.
{"material": "amorphous SiO₂/largely crystalline HfO₂ with an oxide layer of 50% Mg and 50% Sr, at 10.9×10¹⁴ cations/cm²", "family": "thinner and thicker dipole layers between amorphous silica and largely crystalline hafnia", "design": {"dopant": "Mg", "codopant": "Sr", "share": 50, "cations": 12}, "added_cations_1e14_per_cm2": {"Mg": 5.44, "Sr": 5.44}, "method": "Learned potentials made this structure. NEP89 quenched the two films, and PET-MAD relaxed them, and then, with every mass set to 25 u, melted the middle of the stack at 5000 K, held it at 3200 K for 4.5 ps, cooled it to 1400 K in 9 ps and then to 100 K, and relaxed it. r²SCAN at 500 eV (PAW, Γ point, dipole correction) then relaxed it for up to 12 steps, towards 0.12 eV/Å. Atoms tagged 0 stayed where the potentials put them, and those tagged 2 moved as one body. The undoped stacks' and crystalline oxides' values were calculated beforehand in the DFT code, with the same PAW files. A threshold shift is the vacuum step of a blank, which is the same stack with a layer of HfO₂, less this stack's. The blank's layer has as many cations as this one. What HSE06 adds to the blank is taken from a blank with eight. No cell was tested for whether bonds still join the silica to the hafnia.", "check_against_measurements": "At this dose the method failed its check. With La, Al and Y, mean shifts from the blank were 0.37 V off, where predicting no shift gives 0.29, though the three came out in the measured order. From the stack with no layer, which wasn't the check's zero, they were 0.20 V off. The measured values were interpolated or scaled from other doses, and the other elements and quantities are unchecked at this one. Measured with Mg alone, in other stacks: −0.2 V (Ritzenthaler et al., ICICDT 2015) and −0.5 V (Sato et al., VLSI Symposium 2008), both at unknown doses. Measured with Sr alone, in other stacks: the most negative of five caps of unknown dose (Kirsch et al., Applied Physics Letters, 2008), whose shifts were 0.25 to 0.6 V in size (Sivasubramani et al., VLSI Symposium 2007).", "limits": "There is no silicon channel, gate metal or fixed charge, and the layer was put at the interface by hand. The potentials have no explicit long-range electrostatics. PET-MAD's energies favour large dipoles more than r²SCAN's do, so it probably exaggerates differences between layers. The slab's free faces can set its gap. The melt's height is fixed by an assumed volume for each oxide, which the added thickness mostly repeats.", "note": "This is one small glass. Its step scatters from glass to glass by 0.6 to 1.2 V, depending on the layer, so only the mean of many is a prediction. A state's shares are as the DFT code divides it among the atoms, and another division would give other shares.", "zero_of_the_shifts": "The blank only adds HfO₂ to HfO₂, which should shift nothing, yet its vacuum step lies 0.41 ± 0.05 V from that of the stack with no layer, for an unknown cause. So the zero of these shifts is unsure by about that much, and those from the blank were mostly more negative than the measured ones.", "threshold_shift_of_all_cells_V": {"mean": -1.234, "standard_error": 0.091, "cells": 128, "mean_from_the_stack_with_no_layer": -0.824}, "r2SCAN": {"vacuum_step_hafnia_less_silica_eV": -0.399, "slab_gap_eV": 3.991, "highest_filled_state_shares": {"O": 0.93, "Si": 0.0, "Hf": 0.01, "Sr": 0.03, "Mg": 0.02}, "lowest_empty_state_shares": {"O": 0.59, "Si": 0.08, "Hf": 0.07, "Sr": 0.16, "Mg": 0.11}, "threshold_shift_V": -1.44, "largest_force_left_eV_per_angstrom": 0.056, "dopants": {"Mg": {"effective_coordination_number": 4.25, "oxygen_bond_angstrom": 1.999, "share_of_its_oxygens_on_Si": 0.57, "share_of_its_oxygens_on_Hf": 0.48}, "Sr": {"effective_coordination_number": 5.62, "oxygen_bond_angstrom": 2.59, "share_of_its_oxygens_on_Si": 0.52, "share_of_its_oxygens_on_Hf": 0.48}}, "Si_O_Si_bridges": 43, "oxygens_on_one_Si": 11, "O_O_bonds": 0}, "structure_from_the_learned_potentials": {"cell_angstrom": [10.5, 10.5, 30.0], "elements": "O O O O O Si Si O O O O O O O Si O O Si O O O Si Si Si Si O O Si O O O Si O Si O O O O O O O Si O O O Si O Si O O Si Si O O Si O Si O O Si Si O O O Si O Si O O Si O Si O O O O Hf Hf O Hf Hf O O O O O O O O Hf O O Hf Hf O Hf O Hf Hf O O O Hf O Hf Hf O Hf O Hf O O O O Hf O Hf Hf O Hf O Hf O Hf O O O O O O O O O O O O O O O Hf Hf Hf O O Sr O Sr O Mg Mg O O Mg O Mg Sr Sr Mg O O O O O Sr Sr O Mg O", "tags": "000100001100000111100001011101001111100100100110101111101101001110011110211212212211111222212122211111211222112122121222111211122212112221212112111111111111111111111111", "positions_angstrom": [[8.595, 2.858, 5.477], [7.49, 2.323, 7.787], [4.572, 2.184, 8.072], [1.733, 7.486, 14.757], [8.938, 7.068, 8.728], [7.246, 3.088, 6.378], [4.482, 1.883, 6.482], [7.182, 4.684, 6.661], [9.47, 3.777, 12.423], [5.895, 0.963, 12.1], [0.291, 10.341, 8.142], [3.583, 8.041, 6.025], [9.866, 8.601, 6.435], [5.073, 6.066, 6.589], [10.054, 2.414, 6.079], [7.997, 5.414, 10.96], [2.666, 6.483, 12.467], [4.133, 3.029, 9.503], [2.908, 2.387, 10.406], [5.875, 2.416, 5.798], [7.478, 7.368, 6.627], [3.532, 6.531, 6.629], [8.811, 2.454, 8.709], [5.06, 10.062, 12.048], [6.568, 6.095, 7.164], [9.104, 3.703, 9.644], [2.007, 0.116, 10.384], [5.846, 2.63, 11.973], [2.935, 6.519, 8.15], [3.748, 4.629, 9.593], [10.207, 0.818, 5.741], [3.209, 9.513, 6.613], [4.412, 7.194, 14.374], [1.083, 9.478, 11.115], [1.762, 4.088, 12.172], [8.258, 1.595, 15.026], [8.949, 1.121, 9.651], [2.65, 5.409, 5.815], [6.499, 6.269, 8.785], [7.504, 2.638, 11.399], [4.184, 0.282, 6.237], [2.167, 3.931, 6.356], [1.286, 5.691, 10.207], [8.343, 9.506, 8.254], [10.048, 2.59, 7.689], [7.751, 6.588, 9.81], [4.154, 2.943, 12.583], [9.527, 10.202, 9.151], [5.451, 2.976, 10.406], [0.786, 3.398, 5.653], [2.884, 6.581, 14.091], [2.634, 2.7, 11.994], [10.043, 9.486, 10.516], [4.522, 9.644, 10.548], [1.408, 5.639, 11.846], [2.064, 4.099, 7.991], [3.064, 9.467, 9.818], [3.949, 10.013, 13.154], [1.741, 9.798, 6.017], [8.535, 3.843, 11.143], [8.673, 8.107, 7.459], [3.147, 9.31, 8.215], [0.096, 6.177, 12.661], [6.289, 9.132, 12.677], [7.429, 7.997, 12.484], [3.262, 2.797, 5.952], [2.335, 5.307, 9.062], [7.461, 7.796, 10.861], [8.796, 8.44, 13.185], [5.959, 6.654, 14.688], [6.546, 7.74, 15.683], [0.245, 10.005, 6.551], [3.994, 2.767, 24.456], [5.163, 2.895, 20.813], [2.464, 6.282, 20.772], [1.553, 2.766, 24.517], [9.422, 1.031, 20.384], [2.702, 4.515, 24.091], [9.202, 8.015, 22.502], [8.734, 0.836, 16.87], [0.114, 6.265, 22.992], [9.243, 9.77, 24.453], [5.055, 6.276, 20.884], [2.779, 9.78, 20.088], [10.458, 9.791, 20.861], [5.108, 8.005, 18.748], [8.608, 4.592, 15.048], [9.242, 2.77, 24.455], [6.801, 2.768, 24.51], [2.701, 1.015, 24.09], [6.482, 1.018, 22.692], [10.421, 4.54, 18.83], [7.948, 4.517, 24.084], [3.749, 4.53, 20.392], [1.552, 9.764, 24.515], [0.115, 2.767, 22.986], [9.205, 1.024, 22.499], [7.097, 3.306, 15.394], [3.779, 1.042, 20.209], [8.057, 10.05, 20.127], [7.997, 2.498, 20.246], [5.204, 9.676, 20.849], [2.701, 8.014, 24.092], [10.362, 7.824, 18.732], [1.341, 2.884, 18.628], [5.363, 6.268, 22.982], [6.478, 4.518, 22.693], [7.949, 8.016, 24.084], [7.518, 4.844, 19.467], [6.416, 3.037, 19.087], [3.954, 1.018, 22.505], [10.11, 1.362, 18.455], [6.802, 6.268, 24.508], [3.995, 9.77, 24.462], [9.235, 8.213, 20.343], [3.953, 8.021, 22.506], [3.694, 8.008, 20.275], [7.951, 1.018, 24.082], [1.23, 1.016, 22.701], [0.117, 9.765, 22.986], [10.098, 6.272, 20.823], [1.138, 6.241, 19.279], [1.571, 2.921, 16.661], [5.364, 2.767, 22.984], [5.075, 4.601, 18.76], [2.537, 7.461, 18.476], [10.495, 2.746, 20.838], [1.228, 4.518, 22.705], [1.554, 6.265, 24.523], [3.997, 6.268, 24.459], [2.923, 0.076, 15.752], [6.802, 9.768, 24.51], [7.624, 7.761, 19.224], [2.757, 1.357, 18.409], [9.199, 4.523, 22.5], [3.95, 4.521, 22.502], [9.243, 6.267, 24.464], [5.477, 1.04, 18.973], [1.23, 8.012, 22.704], [6.355, 9.601, 19.148], [5.363, 9.768, 22.987], [9.162, 4.324, 20.377], [1.826, 1.767, 13.028], [6.479, 8.018, 22.694], [3.834, 5.858, 17.054], [6.349, 3.339, 13.409], [0.63, 3.678, 14.548], [5.0, 2.577, 15.76], [4.49, 3.826, 14.33], [6.269, 6.327, 19.388], [2.632, 2.798, 20.406], [6.923, 6.613, 13.291], [0.224, 7.958, 13.55], [0.931, 9.555, 12.706], [2.277, 0.059, 13.897], [1.566, 9.688, 17.711], [8.625, 7.895, 16.882], [3.291, 1.824, 16.535], [2.078, 8.299, 10.492], [7.46, 2.668, 17.34], [2.43, 4.696, 18.687], [9.889, 9.883, 16.331], [2.932, 5.074, 14.737], [5.179, 9.866, 15.352], [8.549, 0.78, 12.69], [7.247, 10.089, 17.312], [8.722, 5.404, 13.279], [5.787, 5.169, 15.301]]}, "structure_after_r2SCAN": {"cell_angstrom": [10.5, 10.5, 30.0], "elements": "O O O O O Si Si O O O O O O O Si O O Si O O O Si Si Si Si O O Si O O O Si O Si O O O O O O O Si O O O Si O Si O O Si Si O O Si O Si O O Si Si O O O Si O Si O O Si O Si O O O O Hf Hf O Hf Hf O O O O O O O O Hf O O Hf Hf O Hf O Hf Hf O O O Hf O Hf Hf O Hf O Hf O O O O Hf O Hf Hf O Hf O Hf O Hf O O O O O O O O O O O O O O O Hf Hf Hf O O Sr O Sr O Mg Mg O O Mg O Mg Sr Sr Mg O O O O O Sr Sr O Mg O", "tags": "000100001100000111100001011101001111100100100110101111101101001110011110211212212211111222212122211111211222112122121222111211122212112221212112111111111111111111111111", "positions_angstrom": [[8.595, 2.858, 5.477], [7.49, 2.323, 7.787], [4.572, 2.184, 8.072], [1.722, 7.468, 14.65], [8.938, 7.068, 8.728], [7.246, 3.088, 6.378], [4.482, 1.883, 6.482], [7.182, 4.684, 6.661], [9.45, 3.815, 12.364], [5.876, 0.995, 12.025], [0.291, 10.341, 8.142], [3.583, 8.041, 6.025], [9.866, 8.601, 6.435], [5.073, 6.066, 6.589], [10.054, 2.414, 6.079], [7.985, 5.441, 10.942], [2.649, 6.486, 12.312], [4.116, 3.041, 9.473], [2.885, 2.374, 10.324], [5.875, 2.416, 5.798], [7.478, 7.368, 6.627], [3.532, 6.531, 6.629], [8.811, 2.454, 8.709], [5.056, 10.095, 11.98], [6.568, 6.095, 7.164], [9.078, 3.739, 9.6], [2.0, 0.11, 10.366], [5.837, 2.647, 11.884], [2.935, 6.519, 8.15], [3.726, 4.641, 9.617], [10.207, 0.818, 5.741], [3.209, 9.513, 6.613], [4.364, 7.216, 14.198], [1.081, 9.462, 11.083], [1.729, 4.095, 12.056], [8.356, 1.802, 14.734], [8.978, 1.128, 9.656], [2.65, 5.409, 5.815], [6.499, 6.269, 8.785], [7.512, 2.62, 11.316], [4.184, 0.282, 6.237], [2.167, 3.931, 6.356], [1.218, 5.705, 10.124], [8.343, 9.506, 8.254], [10.048, 2.59, 7.689], [7.748, 6.61, 9.796], [4.11, 2.899, 12.499], [9.527, 10.202, 9.151], [5.455, 3.027, 10.338], [0.786, 3.398, 5.653], [2.854, 6.583, 13.93], [2.591, 2.696, 11.912], [10.034, 9.468, 10.501], [4.542, 9.642, 10.482], [1.371, 5.646, 11.754], [2.064, 4.099, 7.991], [3.065, 9.465, 9.809], [3.912, 10.032, 13.045], [1.741, 9.798, 6.017], [8.505, 3.859, 11.098], [8.673, 8.107, 7.459], [3.147, 9.31, 8.215], [0.086, 6.215, 12.57], [6.299, 9.194, 12.619], [7.392, 8.029, 12.419], [3.262, 2.797, 5.952], [2.335, 5.307, 9.062], [7.466, 7.853, 10.798], [8.769, 8.363, 13.161], [5.903, 6.703, 14.527], [6.471, 7.808, 15.506], [0.245, 10.005, 6.551], [4.009, 2.946, 24.082], [5.182, 3.059, 20.455], [2.458, 6.448, 20.439], [1.568, 2.945, 24.142], [9.406, 1.195, 20.03], [2.717, 4.695, 23.716], [9.217, 8.194, 22.128], [8.77, 0.955, 16.54], [0.129, 6.444, 22.618], [9.258, 9.95, 24.078], [5.068, 6.456, 20.499], [2.78, 9.939, 19.825], [10.458, 9.963, 20.479], [5.089, 8.192, 18.363], [8.57, 4.8, 14.912], [9.257, 2.949, 24.08], [6.816, 2.947, 24.135], [2.716, 1.195, 23.716], [6.497, 1.197, 22.317], [10.407, 4.711, 18.467], [7.963, 4.696, 23.709], [3.757, 4.707, 20.038], [1.568, 9.943, 24.141], [0.13, 2.946, 22.612], [9.22, 1.203, 22.124], [7.111, 3.447, 15.189], [3.802, 1.195, 19.888], [8.055, 10.221, 19.762], [7.999, 2.677, 19.903], [5.224, 9.853, 20.481], [2.716, 8.194, 23.718], [10.338, 7.981, 18.365], [1.34, 3.042, 18.382], [5.378, 6.447, 22.608], [6.493, 4.697, 22.318], [7.964, 8.196, 23.71], [7.518, 5.01, 19.082], [6.408, 3.186, 18.755], [3.969, 1.197, 22.13], [10.11, 1.462, 18.103], [6.817, 6.447, 24.133], [4.01, 9.949, 24.087], [9.231, 8.39, 19.981], [3.968, 8.201, 22.131], [3.696, 8.176, 19.931], [7.966, 1.197, 23.707], [1.245, 1.196, 22.326], [0.132, 9.944, 22.611], [10.097, 6.445, 20.457], [1.127, 6.407, 18.947], [1.57, 3.0, 16.415], [5.379, 2.946, 22.609], [5.07, 4.744, 18.395], [2.52, 7.65, 18.177], [10.514, 2.914, 20.432], [1.243, 4.697, 22.33], [1.57, 6.444, 24.148], [4.012, 6.447, 24.084], [2.937, 0.155, 15.611], [6.817, 9.948, 24.136], [7.614, 7.936, 18.875], [2.72, 1.484, 18.168], [9.214, 4.703, 22.125], [3.966, 4.701, 22.128], [9.258, 6.446, 24.089], [5.471, 1.197, 18.607], [1.245, 8.191, 22.329], [6.359, 9.754, 18.788], [5.378, 9.948, 22.612], [9.148, 4.497, 20.004], [1.73, 1.77, 12.904], [6.494, 8.198, 22.319], [3.81, 6.085, 16.787], [6.31, 3.487, 13.23], [0.541, 3.723, 14.412], [5.047, 2.597, 15.559], [4.468, 3.873, 14.188], [6.273, 6.491, 18.991], [2.656, 2.981, 20.099], [6.833, 6.637, 13.132], [0.199, 7.984, 13.53], [0.896, 9.563, 12.664], [2.252, 0.094, 13.802], [1.511, 9.857, 17.488], [8.62, 7.999, 16.526], [3.297, 1.929, 16.323], [2.074, 8.292, 10.46], [7.509, 2.751, 17.063], [2.416, 4.864, 18.364], [9.892, 10.005, 15.894], [2.909, 5.081, 14.561], [5.198, 10.02, 15.235], [8.722, 0.814, 12.56], [7.268, 10.222, 16.948], [8.719, 5.525, 13.128], [5.751, 5.229, 15.163]]}, "run_times": ["melt and quench of 2 cells with the learned potential PET-MAD, 64 runs (168 atoms): 3,238 to 5,884 s each on 4 vCPUs (AMD EPYC, Intel Xeon).", "r²SCAN relaxation, 128 runs (168 atoms): 125 to 979 s each on 16 vCPUs (AMD EPYC, Intel Xeon).", "HSE06 single point, 4 runs (168 atoms): 448 to 914 s each on 16 vCPUs (AMD EPYC, Intel Xeon)."]}